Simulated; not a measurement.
{"formula": "CaTeO4", "space_group": "Pbcn", "property": "relaxed structure and formation energy", "method": {"name": "r²SCAN", "program": "our DFT code", "known_error": "On oxides and halides in our tests, it missed measured formation enthalpies by 0.07 eV per atom and volumes by 1% on average. Its competing phases and elements may have used one too. Put on one zero, their energies agreed within 0.13 meV per atom in nine of ten, but about one magnetic run in fifty ended in another state."}, "notes": ["A learned potential took the relaxation's first steps, and DFT finished it. No distortion of lower symmetry was looked for, except any that an order of spins or orbitals brings, so the crystal may be unstable against one.", "The values with spin–orbit coupling rest on a further run, with no atom moved. All the others leave it out. In our tests on six compounds, our DFT code and VASP differed by 0.01 eV per atom on average in the coupling's effect on the formation energy.", "The hull is built from a list of measured and predicted phases of these elements, in the same method. Most of those were relaxed by a learned potential and then loosely by DFT, which in a few left the potential's cell as it was.", "A label such as O1 counts that element's sites, in the structure's order.", "The formation energy is relative to fcc Ca, trigonal Te and O₂ molecules.", "The gap in r²SCAN is typically 20 to 30% too narrow, by our tests."], "values": {"formation_energy_eV_per_atom": -1.963, "energy_above_hull_meV_per_atom": 0, "cohesive_energy_eV_per_atom": 4.58, "band_gap_eV": 3.22, "gap_is_direct": true, "least_direct_gap_eV": 3.22, "density_g_per_cm3": 4.63, "volume_Å3_per_atom": 13.85, "magnetic_order": "none", "formation_energy_with_spin_orbit_eV_per_atom": -1.952, "band_gap_with_spin_orbit_eV": 3.22, "least_direct_gap_with_spin_orbit_eV": 3.22, "dimensions_of_bonding": 3, "is_polar": false, "nearest_neighbours_Å": {"Te–O": 1.85, "Ca–O": 2.35}, "neighbours": {"Ca": "6 O (2 at 2.35 and 4 at 2.40 Å) [CaO₆ octahedron, angles 67 to 98°]", "Te": "6 O (2 at 1.85, 2 at 1.96 and 2 at 2.02 Å) [TeO₆ octahedron, angles 78 to 99°]", "O1": "2 Te at 1.96 and 2.02 Å (102° apart) and 1 Ca at 2.40 Å", "O2": "1 Te at 1.85 Å and 2 Ca at 2.35 and 2.40 Å"}, "lowest_mixture_of_other_formulas": [{"formula": "Ca5Te3O14", "space_group": "Cmce", "share_of_atoms": 0.733, "formation_energy_eV_per_atom": -2.271, "structure_is_from": "the Materials Project"}, {"formula": "TeO3", "space_group": "R-3c", "share_of_atoms": 0.267, "formation_energy_eV_per_atom": -0.932, "structure_is_from": "the Materials Project"}], "energy_above_that_mixture_meV_per_atom": -49}, "measured": ["Measured on CaTeO4 (Pna21): volume 16.87 Å³/atom (293 K, diffraction)."], "structure": {"cell": {"a": 5.233, "b": 12.689, "c": 5.005}, "sites": [["Ca", "4c", 0, 0.1697, 0.25], ["Te", "4c", 0, 0.4278, 0.25], ["O", "8d", 0.2021, 0.4559, 0.572], ["O", "8d", 0.2198, 0.327, 0.1159]], "relaxed_in": "r²SCAN", "before_relaxation": {"source": "a calculated one from the Materials Project", "space_group": "Pbcn", "cell": {"a": 5.241, "b": 12.691, "c": 5}, "sites": [["Ca", "4c", 0, 0.1694, 0.25], ["Te", "4c", 0, 0.4279, 0.25], ["O", "8d", 0.2015, 0.4562, 0.5717], ["O", "8d", 0.2195, 0.3271, 0.116]]}}, "notes_on_the_results": {"notes": ["Through its 6 O, Ca shares an edge with 1 Te, and corners with 4 Ca (Ca–O–Ca 122°) and 6 Te. Through its 6 O, Te shares edges with 1 Ca and 2 Te, and corners with 6 Ca.", "Learned potentials relaxed some other structures of this formula and put them higher, and DFT didn't calculate them, so one may still be lower. The nearest are in space groups P2/c, I4_1/a and Pna2_1, and are estimated to lie about 30, 60 and 250 meV per atom higher.", "The relaxed crystal is itself among the listed phases, one from the Materials Project, and the Materials Project or the COD lists a sample in its space group.", "No moments survive from a start with parallel spins.", "The band gap is direct, at Γ."]}, "run_times": {"relaxation_and_ground_state": ["Our DFT code, r²SCAN single point, 2 runs (24 atoms): 9 s (18 k-points) and 25 s (32 k-points, spin-polarised) on 4 vCPUs (AMD EPYC).", "Our DFT code, r²SCAN single point (24 atoms, 120 k-points): 9 s on 16 vCPUs (AMD EPYC).", "Our DFT code, r²SCAN relaxation (24 atoms, 32 k-points, 7 steps): 14 s on 16 vCPUs (AMD EPYC).", "Our DFT code, r²SCAN single point with band energies (24 atoms, 32 k-points, bands at 70 k-points): 14 s on 16 vCPUs (AMD EPYC).", "Our DFT code, r²SCAN single point with band energies (24 atoms, 32 k-points, bands at 4 k-points): 12 s on 4 vCPUs (AMD EPYC).", "Our DFT code, r²SCAN+SOC single point with band energies (24 atoms, 18 k-points, bands at 12 k-points): 19 s on 16 vCPUs (AMD EPYC).", "Together these used 18 vCPU-minutes."]}}